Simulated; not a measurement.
{"formula": "HfZrN2I2", "space_group": "Pmm2", "property": "effective masses", "method": {"name": "r²SCAN+rVV10 without spin–orbit coupling or phonons, as the bare bands' conductivity masses, averaged over each edge's carriers at 300 K", "program": "The DFT code and BoltzTraP2 26.3.1", "known_error": "In our tests against HSE06 with spin–orbit coupling, r²SCAN's mean masses were 8% off for the electrons of 12 semiconductors and 13% off for the holes of nine, which were mostly too light."}, "notes": ["The layers lie in the ab plane.", "A carrier's mass is the harmonic mean over directions.", "The distance to the next band is the least at one k-point, among the states within 0.1 eV of the edge.", "Spin–orbit coupling on its heavy atoms can change the masses markedly.", "Values are capped at 50 mₑ. A heavier mass is only rough, and the interpolation's noise can make it far too light.", "The remaining notes are on the crystal's structure and ground state.", "The gap in r²SCAN+rVV10 is typically 20 to 30% too narrow, by our tests.", "With spin–orbit coupling a gap in r²SCAN+rVV10 is usually too narrow, so it needn't be nearer the real one than the gap without."], "values": {"electron_mass_mₑ": 0.47, "electron_masses_by_direction_mₑ": {"along b": 0.3, "along a": 0.32, "along c": "over 50"}, "electron_mass_within_layers_mₑ": 0.31, "electron_density_of_states_mass_mₑ": 1.2, "effective_density_of_conduction_states_at_300_K_per_cm3": 3.5e+19, "conduction_bottom_at": "Γ", "distance_to_the_next_conduction_band_eV": 1.62, "hole_mass_mₑ": 0.44, "hole_masses_by_direction_mₑ": {"along a": 0.18, "along c": 1.4, "along b": 1.8}, "hole_mass_within_layers_mₑ": 0.33, "hole_density_of_states_mass_mₑ": 0.69, "effective_density_of_valence_states_at_300_K_per_cm3": 1.4e+19, "valence_top_at": "Γ", "distance_to_the_next_valence_band_eV": 0.17}, "structure": {"cell": {"a": 3.723, "b": 4.096, "c": 9.442}, "sites": [["Hf", "1a", 0, 0, 0], ["Zr", "1d", 0.5, 0.5, 0.1789], ["N", "1b", 0, 0.5, 0.0619], ["N", "1c", 0.5, 0, 0.1137], ["I", "1b", 0, 0.5, 0.4233], ["I", "1c", 0.5, 0, 0.7588]], "relaxed_in": "r²SCAN+rVV10", "starting_structure": "a calculated one from the Open Quantum Materials Database"}, "ground_state": {"method": "r²SCAN+rVV10", "program": "dft", "energy_above_hull_meV_per_atom": 1, "magnetic_order": "none"}, "notes_on_the_results": {"notes": ["Electrons, whose edge lies at Γ: 0.30 mₑ along b, 0.32 along a and 32000 along c, with a harmonic mean of 0.47. Within the layers the mass runs from 0.30 mₑ along b to 0.32 along a, with a harmonic mean of 0.31. Their density-of-states mass, with all bands and valleys, is 1.24 mₑ. At the edge's own wavevector, the next band lies 1.76 eV higher. Among the states within 0.1 eV of the edge, that vertical distance falls to about 1.62 eV."]}, "run_times": {"this_property": ["r²SCAN+rVV10 single point with band energies, 2 runs (6 atoms, 60 k-points): 16 s (bands at 72 k-points) and 16 s (bands at 1 k-point) on 4 vCPUs (Intel Xeon).", "r²SCAN+rVV10 single point with band energies, 5 runs (6 atoms, 60 k-points): from 7 s (bands at 247 k-points) to 11 s (bands at 195 k-points) on 16 vCPUs (AMD EPYC), summing to 44 s.", "BoltzTraP2, band interpolation and Boltzmann transport (6 atoms, 4 bands, 733 irreducible k-points): 25 s on 4 vCPUs (Intel Xeon).", "Together these used 16 vCPU-minutes."]}}